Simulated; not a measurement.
{"formula": "GeAt4O12", "space_group": "P-1", "property": "relaxed structure and formation energy", "method": {"name": "r²SCAN", "program": "our DFT code", "known_error": "On oxides and halides in our tests, it missed measured formation enthalpies by 0.07 eV per atom and volumes by 1% on average."}, "notes": ["A learned potential took the relaxation's first steps, and DFT finished it. No distortion of lower symmetry was looked for, except any that an order of spins or orbitals brings, so the crystal may be unstable against one.", "The values with spin–orbit coupling rest on a further run, with no atom moved. All the others leave it out. In our tests on six compounds, our DFT code and VASP differed by 0.01 eV per atom on average in the coupling's effect on the formation energy.", "The hull is built from a list of measured and predicted phases of these elements, in the same method. Most of those were relaxed by a learned potential and then loosely by DFT, which in a few left the potential's cell as it was.", "A label such as At1 counts that element's sites, in the structure's order.", "Our list of phases has no other structure of this formula, so none was compared.", "Nearly all the compounds of At from which the hull is built are copies of like elements' compounds, so a missing competing phase is likelier than usual.", "Spin–orbit coupling, left out unless a result names it, is strong in At. In our r²SCAN tests it raised four astatides' formation energies by 0.2 eV per At atom, lowered KAtF₄'s by as much, and narrowed the astatides' gaps by up to 0.9 eV.", "Astatine has no stable isotope, so this crystal is radioactive.", "The gap in r²SCAN is typically 20 to 30% too narrow, by our tests.", "With spin–orbit coupling a gap in r²SCAN is usually too narrow, so it needn't be nearer the real one than the gap without."], "structure": {"cell": {"a": 5.065, "b": 6.019, "c": 8.132, "alpha": 88.39, "beta": 87.1, "gamma": 89.83}, "sites": [["Ge", "1a", 0, 0, 0], ["At", "2i", 0.0113, 0.7181, 0.3345], ["At", "2i", 0.4894, 0.7794, 0.728], ["O", "2i", 0.1593, 0.2391, 0.8773], ["O", "2i", 0.1894, 0.0426, 0.1934], ["O", "2i", 0.179, 0.5712, 0.6087], ["O", "2i", 0.2694, 0.1092, 0.5484], ["O", "2i", 0.2723, 0.8001, 0.9319], ["O", "2i", 0.3437, 0.4954, 0.2167]], "relaxed_in": "r²SCAN", "before_relaxation": {"source": "a guess, made by putting other elements into another crystal's structure, with its cell estimated from like compounds, by learned potentials and a fit to DFT's volumes", "space_group": "P-1", "cell": {"a": 4.955, "b": 6.263, "c": 8.152, "alpha": 87.06, "beta": 88.31, "gamma": 89.35}, "sites": [["Ge", "1a", 0, 0, 0], ["At", "2i", 0.003, 0.7092, 0.3361], ["At", "2i", 0.4954, 0.7831, 0.7378], ["O", "2i", 0.1643, 0.2302, 0.8831], ["O", "2i", 0.1737, 0.043, 0.198], ["O", "2i", 0.1741, 0.577, 0.6074], ["O", "2i", 0.2817, 0.1279, 0.5477], ["O", "2i", 0.2877, 0.8093, 0.9466], ["O", "2i", 0.3387, 0.4891, 0.2053]]}}, "values": {"formation_energy_eV_per_atom": -0.535, "energy_above_hull_meV_per_atom": 58, "band_gap_eV": 2.53, "gap_is_direct": false, "least_direct_gap_eV": 2.76, "density_g_per_cm3": 7.41, "volume_Å3_per_atom": 14.56, "magnetic_order": "none", "formation_energy_with_spin_orbit_eV_per_atom": -0.405, "band_gap_with_spin_orbit_eV": 2.09, "least_direct_gap_with_spin_orbit_eV": 2.33, "dimensions_of_bonding": 3, "is_polar": false, "nearest_neighbours_Å": {"Ge–O": 1.89, "At–O": 1.91}, "neighbours": {"Ge": "6 O (2 at 1.89, 2 at 1.90 and 2 at 1.91 Å) [GeO₆ octahedron, angles 84 to 96°]", "At1": "6 O (3 at 1.98 to 2.02 and 3 at 2.33 to 2.56 Å)", "At2": "5 O (4 at 1.91 to 2.28 and 1 at 2.58 Å)", "O1 and O5": "1 Ge at 1.89 to 1.90 Å and 1 At at 1.95 to 1.98 Å (Ge–O–At 110 to 132°)", "O2": "1 Ge at 1.91 Å and 2 At at 2.09 and 2.39 Å", "O3": "3 At (1 at 2.02, 1 at 2.28 and 1 at 2.56 Å, the nearest two 136° apart)", "O4 and O6": "2 At (1 at 1.91 to 1.98 and 1 at 2.33 to 2.58 Å) (126 to 136° apart)"}, "lowest_mixture_of_other_formulas": [{"formula": "At2O5", "space_group": "P2_1/c", "share_of_atoms": 0.824, "formation_energy_eV_per_atom": -0.33, "structure_is_by_analogy": true}, {"formula": "GeO2", "space_group": "P4_2/mnm", "share_of_atoms": 0.176, "formation_energy_eV_per_atom": -1.818, "structure_is_from": "the Materials Project"}], "energy_above_that_mixture_meV_per_atom": 58}, "notes_on_the_results": {"notes": ["Through its 6 O, Ge shares edges with 2 At, and corners with 4 At. Through its 6 O, At1 shares edges with 1 Ge and 1 At, and corners with 5 At (At–O–At 117 to 136°). Through its 5 O, At2 shares corners with 2 Ge and 5 At (At–O–At 117 to 136°).", "The strongest bonds, judged by their lengths, form a three-dimensional network, which would be layers without the At–O bonds of 2.56 Å or more.", "The formation energy is relative to diamond Ge, solid At₂ (a calculated form, as the solid has never been made) and O₂ molecules.", "The relaxed crystal is itself among the listed phases, one built by analogy with a form of SnI₄O₁₂.", "No moments survive from a start with parallel spins.", "The band gap is indirect, from the zone-boundary point k = (0, 0.5, 0.5) to Γ. The least direct gap lies at Γ. Here k is in the reciprocal axes of the conventional cell."]}, "run_times": {"relaxation_and_ground_state": ["The learned potential PET-MAD, first guess at the structure, which DFT may not use (17 atoms): 9 s on 4 vCPUs (AMD EPYC).", "Our DFT code, r²SCAN single point, 2 runs (17 atoms): 18 s (160 k-points) and 39 s (40 k-points, spin-polarised) on 16 vCPUs (Intel Xeon).", "Our DFT code, r²SCAN single point (17 atoms, 24 k-points): 14 s on 4 vCPUs (Intel Xeon).", "Our DFT code, r²SCAN relaxation (17 atoms, 40 k-points, 41 steps): 6.2 min on 16 vCPUs (Intel Xeon).", "Our DFT code, r²SCAN single point with band energies, 2 runs (17 atoms, 40 k-points): 10 s (bands at 29 k-points) and 27 s (bands at 145 k-points) on 16 vCPUs (Intel Xeon).", "Our DFT code, r²SCAN single point with band energies (17 atoms, 40 k-points, bands at 15 k-points): 30 s on 4 vCPUs (Intel Xeon).", "Our DFT code, r²SCAN+SOC single point with band energies, 2 runs (17 atoms, 24 k-points): 74 s (bands at 14 k-points) and 26 min (with a search for the band edges over many further k-points) on 16 vCPUs (Intel Xeon).", "Together these used 9.5 vCPU-hours."]}}